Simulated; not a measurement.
{"formula": "RhF3", "space_group": "R-3c", "property": "spin–orbit splittings at the band edges", "method": {"name": "r²SCAN with spin–orbit coupling", "program": "dft", "known_error": "In our tests on 11 semiconductors with no atom heavier than tellurium, r²SCAN's split-off energies were typically 5% under the measured ones (in Carrier and Wei, arXiv:cond-mat/0403409), while its gaps are usually too narrow, and its spin splittings have had only one test against measurement (Sakano et al., arXiv:1205.3005)."}, "notes": ["The bands, and so the gap, were made self-consistent with spin–orbit coupling, with no atom moved.", "The crystal has an inversion, which with time reversal keeps every level twofold, so no band's spins are split.", "Coordinates of k are in the reciprocal axes of the conventional cell.", "The remaining notes are on the crystal's structure and ground state.", "In our tests on compounds of Rh, Ir, Pd, Pt or Au with oxygen or a halogen, the gap in r²SCAN was typically 30 to 50% narrower than HSE06's, which may itself be too wide."], "structure": {"cell": {"a": 4.883, "c": 13.605}, "sites": [["Rh", "6b", 0, 0, 0], ["F", "18e", 0.3343, 0, 0.25]], "relaxed_in": "r²SCAN", "starting_structure": "a measured one from the Crystallography Open Database"}, "values": {"r²SCAN_gap_without_the_coupling_eV": 1.37, "r²SCAN_gap_with_the_coupling_eV": 1.36, "valence_top_at": "Γ", "conduction_bottom_at": "zone-boundary point k = (0, 0.5, 1)", "valence_spin_splitting_meV": 0, "valence_spin_splitting_coefficient_α_eV_Å": 0, "conduction_spin_splitting_meV": 0, "conduction_spin_splitting_coefficient_α_eV_Å": 0}, "ground_state": {"method": "r²SCAN", "program": "dft", "energy_above_hull_meV_per_atom": 0, "magnetic_order": "none"}, "notes_on_the_results": {"notes": ["Without the coupling, neither edge is a threefold level that lies clear of the other bands, so no split-off energy is given."]}, "run_times": {"this_property": ["r²SCAN+SOC single point with band energies (8 atoms, 100 k-points, with a search for the band edges): 27 s on 16 vCPUs (Intel Xeon)."]}}